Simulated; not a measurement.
{"formula": "ZnSiP", "space_group": "C2/m", "property": "Seebeck coefficient against doping and temperature", "of": {"carriers": "electrons"}, "method": {"name": "Boltzmann equation at a constant relaxation time, on r²SCAN's bands with spin–orbit coupling", "program": "The DFT code and BoltzTraP2 26.3.1", "known_error": "In our tests on six undoped semimetals at 300 K, it had the wrong sign in four, and missed the measured coefficients by 9 to 177 μV/K. In later tests with the DFT code on ScAs and WSi₂, whose bands overlap by over 1 eV, it had the right signs, and missed their small coefficients by up to 7 μV/K. In our tests on 18 doped crystals with gaps under 1 eV in r²SCAN, it missed 76 measured coefficients by 24 μV/K in the median, and nine in ten by under 100. Our checks add no k-points between the lines that a note describes, so a value can occasionally be off by several times what they show, above all where many bands cross near an edge, as in a supercell."}, "notes": ["Each mass is that of one parabolic band with as many electrons and the same conductivity or Seebeck coefficient. Those are of the electrons alone, and count the undoped crystal's own among them.", "The values without an axis are for grains of all orientations side by side. In so low a symmetry the axes are the conductivity's principal ones, which are found anew at each doping and temperature.", "While one sign of carrier conducts, the coefficient depends on how the relaxation time changes with energy, and not on its length. The second set of values has scattering in proportion to the density of states, which in doped crystals missed measurements by more, nearly always falling short, and sometimes had the wrong sign. Among undoped semimetals it had the measured sign in CoSi, NbP, NbAs, TaAs and ScAs, but on r²SCAN's bands not in Fe₂VAl.", "Doping only moves the Fermi level in the static crystal's bands, which is crude at 10²¹ per cm³. Phonon drag and polarons are left out, and whether the crystal can be so doped or so heated isn't calculated."], "caution": "Some of these results are doubtful; see the notes after them.", "structure": {"cell": {"a": 6.875, "b": 3.97, "c": 8.817, "beta": 108}, "sites": [["Zn", "4i", 0.166, 0, 0.3631], ["Si", "4i", 0.3151, 0, 0.955], ["P", "4i", 0.1859, 0, 0.6851]], "relaxed_in": "r²SCAN", "starting_structure": "a calculated one from the Alexandria database"}, "values": {"net_doping_per_cm3": [1e+18, 1e+19, 1e+20, 1e+21], "seebeck_coefficient_microvolt_per_K": {"300 K": [-21, -84, -53, -47], "600 K": [-25, -57, -121, -83], "900 K": [-43, -62, -158, -110]}, "seebeck_coefficient_with_scattering_by_density_of_states_microvolt_per_K": {"300 K": [-34, -70, -20, -32], "600 K": [-36, -50, -37, -36], "900 K": [-28, -33, -45, -38]}, "seebeck_coefficient_by_axis_microvolt_per_K": {"best conducting": {"300 K": [-9, -76, -53, -45], "600 K": [-16, -48, -114, -79], "900 K": [-34, -51, -144, -104]}, "second": {"300 K": [-50, -102, -44, -60], "600 K": [-36, -67, -98, -102], "900 K": [-29, -48, -145, -131]}, "third": {"300 K": [-6, -60, -90, -15], "600 K": [-57, -95, -238, -34], "900 K": [-137, -162, -246, -58]}}, "conductivity_over_relaxation_time_1e18_per_ohm_m_s": {"300 K": [1.6, 1.9, 11, 78], "600 K": [3.7, 3.9, 10, 77], "900 K": [6.7, 6.8, 11, 76]}, "conductivity_over_relaxation_time_by_axis_1e18_per_ohm_m_s": {"best conducting": {"300 K": [3.1, 3.6, 20, 120], "600 K": [7.1, 7.4, 19, 120], "900 K": [12, 13, 20, 120]}, "second": {"300 K": [1.5, 1.9, 10, 89], "600 K": [3.3, 3.6, 9.2, 88], "900 K": [5.8, 5.9, 9.3, 87]}, "third": {"300 K": [0.25, 0.28, 2.0, 24], "600 K": [0.76, 0.8, 3.0, 24], "900 K": [2.0, 2.1, 4.5, 23]}}, "undoped_seebeck_coefficient_microvolt_per_K": {"300 K": -12, "600 K": -21, "900 K": -40}, "undoped_seebeck_coefficient_with_scattering_by_density_of_states_microvolt_per_K": {"300 K": -28, "600 K": -34, "900 K": -27}, "undoped_seebeck_coefficient_by_axis_microvolt_per_K": {"best conducting": {"300 K": 0, "600 K": -12, "900 K": -32}, "second": {"300 K": -41, "600 K": -32, "900 K": -27}, "third": {"300 K": -2, "600 K": -52, "900 K": -134}}, "undoped_conductivity_over_relaxation_time_1e18_per_ohm_m_s": {"300 K": 1.6, "600 K": 3.7, "900 K": 6.7}, "undoped_conductivity_over_relaxation_time_by_axis_1e18_per_ohm_m_s": {"best conducting": {"300 K": 3.1, "600 K": 7.1, "900 K": 12}, "second": {"300 K": 1.4, "600 K": 3.3, "900 K": 5.8}, "third": {"300 K": 0.25, "600 K": 0.75, "900 K": 2.0}}, "undoped_carriers_of_each_sign_per_cm3": {"300 K": 7.1e+18, "600 K": 1.9e+19, "900 K": 3.8e+19}, "fermi_level_above_the_conduction_band_bottom_eV": {"300 K": [0.01, 0.03, 0.18, 0.44], "600 K": [0.01, 0.03, 0.16, 0.44], "900 K": [0.01, 0.02, 0.12, 0.42]}, "conductivity_mass_in_electron_masses": {"300 K": [0.23, 0.24, 0.26, 0.36], "600 K": [0.25, 0.25, 0.28, 0.37], "900 K": [0.28, 0.28, 0.3, 0.37]}, "seebeck_mass_in_electron_masses": {"300 K": [0.4, 0.39, 0.38, 1.6], "600 K": [0.42, 0.42, 0.53, 1.4], "900 K": [0.6, 0.6, 0.73, 1.4]}, "highest_power_factor_over_relaxation_time_1e10_W_per_m_K2_s": {"300 K": 18, "600 K": 54, "900 K": 92}, "doping_at_that_power_factor_per_cm3": {"300 K": 8e+20, "600 K": 8e+20, "900 K": 9e+20}, "seebeck_coefficient_at_that_power_factor_microvolt_per_K": {"300 K": -55, "600 K": -91, "900 K": -114}, "with_a_coefficient_of_at_least_100_microvolt_per_K": {"highest_power_factor_over_relaxation_time_1e10_W_per_m_K2_s": {"300 K": 3.0, "600 K": 52}, "doping_at_that_power_factor_per_cm3": {"300 K": 2e+19, "600 K": 6e+20}, "seebeck_coefficient_at_that_power_factor_microvolt_per_K": {"300 K": -100, "600 K": -101}}, "overlap_of_these_bands_eV": 0.01}, "ground_state": {"method": "r²SCAN", "program": "dft", "energy_above_hull_meV_per_atom": 67, "magnetic_order": "none"}, "notes_on_the_results": {"notes": ["The undoped crystal's own electrons and holes change the coefficient by 10 μV/K or more up to 10¹⁹ per cm³ at 300 K, up to 10¹⁹ at 600 K and up to 10²⁰ at 900 K, and the second set's often at heavier doping and lower temperature too. Those values hang on the overlap, and on giving electrons and holes the same relaxation time. r²SCAN can close a real gap. HSE06 gives these bands a gap of 0.37 eV.", "The bands have an overlap of 0.01 eV, against a gap or overlap of under 0.05 eV without spin–orbit coupling. A narrow gap or an overlap can change much with the method, and these results with it.", "Within 0.3 eV of their bottom, the conduction bands have minima at the zone-boundary point k = (1, 0, −0.5) (one valley) and at a point near k = (0.42, 0.42, −0.13) (4 valleys, 0.27 eV higher). Here k is in the reciprocal axes of the conventional cell. Valleys with a barrier of under 15 meV between them count as one. Where two bands cross, the interpolation can make the crossing look like a valley.", "The sums count the calculated bands' states within 1.2 eV of the band edges, with BoltzTraP2's limit on the Fermi function's argument (fd._FD_XMAX) set to 60. For the second set, our script finds the mean squared velocity at each energy in bins of 0.005 meV, on up to eight randomly shifted k-meshes.", "BoltzTraP2 interpolated the bands from 1,342 k-points that symmetry leaves distinct, and misses further points near the edges by about 1 meV. The crystal's lattice planes lie up to 8.4 Å apart, so each k-point near a band edge was put on a line of 12 across the zone, at right angles to those planes. As a check, the sums were repeated with lines of half as many, and with a Fourier series that is smoother from one line to the next, and on a coarser mesh of the interpolated bands, each time with other random shifts. That changes the given tables of Seebeck coefficients and conductivities by 2% or less, with a coefficient's size taken as at least 86 μV/K and at most 500.", "If the real crystal has a gap, even HSE06 may leave it too narrow or closed, since the structure was relaxed without one, which can move the bonds that set it.", "The undoped values hang on the overlap, and the coefficient above all on the assumption that electrons and holes have the same relaxation time.", "The highest power factor is sought among the dopings of 10¹⁷ to 10²¹ per cm³ that give the coefficient the carriers' own sign, and leave the Fermi level within 0.5 eV of the overlap. At 300 and 600 K its coefficient is under 100 μV/K in size, so the carriers' own conduction of heat would leave a poor thermoelectric.", "The remaining notes are on the crystal's structure and ground state.", "The ground state's bands, in r²SCAN, touch or overlap only slightly, and that functional can close a real gap."]}, "run_times": {"this_property": ["r²SCAN+SOC single point with band energies, 3 runs (6 atoms, 180 k-points): from 7 s (bands at 98 k-points) to 16 s (bands at 260 k-points) on 16 vCPUs (Intel Xeon), summing to 35 s.", "r²SCAN+SOC single point with band energies, 4 runs (6 atoms, 180 k-points): from 45 s (bands at 194 k-points) to 82 s (bands at 195 k-points) on 4 vCPUs (Intel Xeon), summing to 3.7 min.", "BoltzTraP2, band interpolation and Boltzmann transport, 4 runs (6 atoms, 7 bands): from 15 s (1,057 irreducible k-points) to 31 s (1,342 irreducible k-points) on 4 vCPUs (AMD EPYC), summing to 88 s.", "BoltzTraP2, band interpolation and search for valleys (6 atoms, 7 bands, 569 irreducible k-points): 5 s on 4 vCPUs (AMD EPYC).", "Together these used 30 vCPU-minutes."]}}